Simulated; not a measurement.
{"formula": "MgTe2", "space_group": "Pa-3", "property": "point defect", "of": {"defect": "Te vacancy"}, "method": {"name": "r²SCAN+rVV10 supercell at one k-point, searched from several starting structures in PBEsol, corrected for its size, and set against HSE06's band edges", "program": "VASP 6.6.1, with our DFT code for the band edges and the permittivity, and pydefect 0.10.1 for the correction", "known_error": "Seven anion vacancies' levels were 0.6 eV from measured ones on average; formation energies were 0.5 eV off for Schottky and Frenkel pairs, nearly all in halides, and a like calculation of neutral oxygen vacancies was 0.8 eV off."}, "notes": ["Charges from +2 to −2 were calculated, in a supercell of 48 atoms whose images lie 12.2 Å apart. There, at one mean-value k-point, away from Γ, VASP relaxed 14 defect structures with PBEsol, and then, with r²SCAN+rVV10, the best at each charge that the defect held. A relaxation stops, often at its first step in the second functional, once it is predicted to gain under 4 meV more in the first or 8 meV in the second, and that gain is counted. One that runs out of steps may have up to 50 meV left. The size correction (after Kumagai and Oba) uses a static permittivity of 12.5.", "The remaining notes are on the crystal's structure and ground state.", "The gap in r²SCAN+rVV10 is typically 20 to 30% too narrow, by our tests."], "caution": "Some of these results are doubtful; see the notes after them.", "structure": {"cell": {"a": 7.044}, "sites": [["Mg", "4a", 0, 0, 0], ["Te", "8c", 0.3868, 0.3868, 0.3868]], "relaxed_in": "r²SCAN+rVV10", "starting_structure": "a measured one from the Crystallography Open Database"}, "values": {"host_band_gap_eV": 1.82, "stable_charges": [0], "transition_levels": [], "formation_energy_with_fermi_level_at_valence_band_top_eV": {"0": 1.28, "-2": 5.17}, "formation_energy_with_fermi_level_in_mid_gap_eV": 1.28, "growth_for_these_energies": {"favours_the_defect": "most", "chemical_potentials_from_elements_at_0_K_eV": {"Te": -0.09}, "in_equilibrium_with": ["solid MgTe from the Materials Project"]}, "opposite_growth": {"chemical_potentials_from_elements_at_0_K_eV": {"Te": 0.0}, "in_equilibrium_with": ["elemental Te"], "adds_to_formation_energy_eV": 0.09}}, "ground_state": {"method": "r²SCAN+rVV10", "program": "our DFT code", "energy_above_hull_meV_per_atom": 0, "magnetic_order": "none"}, "notes_on_the_results": {"notes": ["Aligned by the mean electrostatic potential, HSE06's valence-band top lies 0.27 eV below r²SCAN+rVV10's, and its conduction-band bottom 0.22 eV above r²SCAN+rVV10's, whose gap is 1.34 eV with the supercell's settings. These values leave out spin–orbit coupling, which narrows the ground state's gap by 0.07 eV. Unless it is said below, a deep level stays put while those edges move, so its depth changes by that edge's shift.", "The defect is neutral at every Fermi level, with no level in the gap. No negative state was found to be stable in the gap (though the crossing (0/−2) lies only 0.13 eV inside the conduction band).", "At a charge of 0, its nearest Te (at first 2.76 Å away) moves about 0.55 Å inwards, and its 3 nearest Mg (at first 2.95 Å away) move about 0.2 Å outwards.", "At a charge of −2, where it isn't stable, the last carriers may be the band's own, which only so small a cell holds near the defect."]}, "run_times": {"this_property": ["Our DFT code, r²SCAN single point, 2 runs (12 atoms): 5 s (32 k-points) and 13 s (108 k-points) on 4 vCPUs.", "Our DFT code, r²SCAN single point with band energies, 3 runs (12 atoms): from 7 s (32 k-points, bands at 9 k-points) to 11 s (32 k-points, bands at 33 k-points) on 4 vCPUs, summing to 26 s.", "Our DFT code, HSE06 single point with band energies (12 atoms, 54 k-points, bands at 1 k-point): 61 s on 16 vCPUs (AMD EPYC).", "Our DFT code, r²SCAN DFPT Γ-point phonons, permittivity and Born charges with their ground state (12 atoms, 5×5×5 k-mesh, further k-points of its own for the field's response): 54 s on 16 vCPUs (AMD EPYC).", "pydefect, finite-size charge corrections, 12 runs: 3 s each on 4 vCPUs (AMD EPYC), summing to 36 s.", "Its runs, timed or not, include those on the perfect crystal, and any on an element, but not those behind its hull of competing phases."]}}